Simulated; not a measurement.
{"conductor": "Ir (fcc)", "boundary": "Σ5 (310)[001] symmetric tilt boundary", "disorientation_deg": 36.9, "guest": "Ti", "series": ["The resistance that guests add to the Σ5 (310)[001] symmetric tilt boundary of Ir (fcc)", "The resistance that Ti adds to conductors' grain boundaries"], "method": "Landauer transmission at zero bias between two semi-infinite perfect crystals, from plane-wave PAW DFT in our DFT code, in r²SCAN, PBEsol, LAK (the meta-GGA of Lebeda, Aschebrock and Kümmel) and PBEsol+SOC (with spin–orbit coupling), all on one structure. The junction's potential comes from a slab of 82 atoms, with about 15 Å or more of each crystal, k-points that span 38 Å or more, a Gaussian smearing of 0.1 eV and no search for lower electronic states. Each crystal's potential comes from a bulk run of its own. The plane waves fade out smoothly around 570 eV in r²SCAN, 330 eV in PBEsol, 570 eV in LAK and 330 eV in PBEsol+SOC. The conductance per area, G, is averaged over the electrons' energies at 300 K, with the atoms at rest, and is summed over 721 inequivalent k-points in r²SCAN, which the program refined. With G₁ and G₂ the perfect crystals' ballistic conductances, the specific resistance is 1/G − (1/G₁ + 1/G₂)/2, a formula that takes the arriving electrons' directions to be randomised. 1 fΩ m² is 10⁻¹⁵ Ω m². Those sizes and methods are of the cell with 4.28 guests per nm². The clean boundary has the same cutoffs, in its own repeat.", "structure_found_by": "The clean boundary is flat, ordered and at 0 K. 1,660 trials on interatomic potentials, ranked by the learned potential PET-MAD, proposed its forms. r²SCAN relaxed the best in a periodic bicrystal, whose boundaries are about 14 Å apart, and this is the lowest that ended soundly, or the simplest that ties with it. It was then set between two perfect crystals at r²SCAN's lattice, which were held at the offset of that bicrystal's grains, and r²SCAN relaxed the 20 Å between them again, in a slab with about 7 Å or more of each. At 1.07 guests per nm², a learned potential proposed the guest's sites, r²SCAN relaxed 6 of them, and the lowest sound one was taken. Each denser cell starts from that site in a smaller repeat, with no new search, so it needn't be the lowest form at its coverage, and whether it would form wasn't calculated. Every cell was relaxed as a bicrystal with guests at one of its two boundaries, whose grains could part and slide, and then between perfect crystals as the clean one was. The guests are an ordered array, and not a random one. The dilute guest had no moment over 0.1 μB, so no cell has spin.", "tests": "On 15 ordered grain boundaries in 11 conductors, 25 Å of each crystal in the slab changed the resistance by at most 0.5%. Relaxing a region about 10 Å thicker around each of those boundaries changed its resistance by at most 2%. As a second code, SIESTA with TBtrans repeated 200 of our smaller ordered boundaries in PBEsol, on the same structures and by the same formula. Of those, 95 had a guest, and 183 were drawn at random. It gave no result on 2 more. Our DFT code's whole resistance differed from SIESTA's by a median 1.3%, and by at most 20%. In seven null tests, in which the guest was the host's own atom in a shaken supercell, the resistance came within 1.5% of the clean boundary's, and our margin for a real change is twice that. Without the refined run, what the guests add in the main method moved by a median 0.2% of the clean boundary's resistance, and by at most 3%, in 51 cells of 19 cases. A null test at copper's coherent twin was then 3.6% off, so without that run the margin is 7% at a boundary that reflects under a tenth.", "lab_check": "We found no usable measurement of what a known amount of an impurity adds to a boundary's resistance. On elemental metals' clean boundaries this method missed its lab check, as in earlier studies, since real polycrystals resisted up to several times as much.", "the_dilute_site": {"about": "In r²SCAN, PBEsol and RPBE, on r²SCAN's structures, scaled to each method's lattice, at a fixed length and at 0 K. A negative energy favours the boundary over the guest's lowest site in the bulk. In 20 tests, twice the area moved such an energy by about 0.04 eV on average (3 to 6% of the mean size), and by 0.2 eV at most. The lab check above isn't of these energies.", "sort": "in place of Ir", "distance_from_the_boundary's_plane_A": 3.44, "segregation_energy_eV": {"r²SCAN": -0.24, "PBEsol": -0.22, "RPBE": -0.21}}, "by_coverage": [{"guests_per_nm2": 1.07, "guests'_spacing_along_their_rows_and_between_those_A": [9.8, 9.5], "doubts": ["Some of these results are doubtful; see the notes after them."], "results": {"r²SCAN": {"specific_resistance_fOhm_m2": 0.844, "conductance_per_fOhm_m2": 0.75, "perfect_crystal's_ballistic_conductance_per_fOhm_m2": 2.04, "percent_of_channels_reflected": 63.3, "program's_estimate_of_the_k_sum's_error_in_the_conductance_percent": 0.8}, "PBEsol": {"specific_resistance_fOhm_m2": 0.839, "conductance_per_fOhm_m2": 0.7549, "perfect_crystal's_ballistic_conductance_per_fOhm_m2": 2.06, "percent_of_channels_reflected": 63.3, "program's_estimate_of_the_k_sum's_error_in_the_conductance_percent": 0.8}, "LAK": {"specific_resistance_fOhm_m2": 0.876, "conductance_per_fOhm_m2": 0.7282, "perfect_crystal's_ballistic_conductance_per_fOhm_m2": 2.01, "percent_of_channels_reflected": 63.8, "program's_estimate_of_the_k_sum's_error_in_the_conductance_percent": 0.8}, "PBEsol+SOC": {"specific_resistance_fOhm_m2": 0.872, "conductance_per_fOhm_m2": 0.7223, "perfect_crystal's_ballistic_conductance_per_fOhm_m2": 1.95, "percent_of_channels_reflected": 63.0, "program's_estimate_of_the_k_sum's_error_in_the_conductance_percent": 0.9}}, "clean_boundary's_specific_resistance_fOhm_m2": {"r²SCAN": 0.789, "PBEsol": 0.784, "LAK": 0.82, "PBEsol+SOC": 0.826}, "added_resistance_fOhm_m2": {"r²SCAN": 0.055, "PBEsol": 0.055, "LAK": 0.057, "PBEsol+SOC": 0.047}, "added_as_percent_of_the_clean": {"r²SCAN": 7, "PBEsol": 7, "LAK": 7, "PBEsol+SOC": 6}, "agreement": "All 4 methods with a value have it raise the resistance, by 6% to 7%.", "in_r²SCAN": {"guest's_neighbours_within_1.25_times_its_shortest_bonds_A": {"Ir": [2.61, 2.61, 2.67, 2.69, 2.69, 2.69, 2.73, 2.73, 2.76, 2.78, 2.78, 2.8]}, "widening_over_the_clean_boundary_A": 0.0, "grains'_slide_from_the_start_A": 0.01, "largest_change_in_a_distance_under_3.5_A_from_the_start_A": 0.01, "guest's_Bader_charge_e": 1.63}, "notes_on_the_results": {"doubts": ["In r²SCAN and PBEsol and LAK and PBEsol+SOC this cell or the clean one lacks the second, refined self-consistent run, so their difference is less sure.", "In the transmission's longer slab r²SCAN leaves a force of 0.11 eV/Å on a relaxed atom."]}}, {"guests_per_nm2": 4.28, "guests'_spacing_along_their_rows_and_between_those_A": [3.8, 6.1], "doubts": ["Some of these results are doubtful; see the notes after them."], "results": {"r²SCAN": {"specific_resistance_fOhm_m2": 0.971, "conductance_per_fOhm_m2": 0.6848, "perfect_crystal's_ballistic_conductance_per_fOhm_m2": 2.04, "percent_of_channels_reflected": 66.5, "program's_estimate_of_the_k_sum's_error_in_the_conductance_percent": 0.8}, "PBEsol": {"specific_resistance_fOhm_m2": 0.968, "conductance_per_fOhm_m2": 0.6876, "perfect_crystal's_ballistic_conductance_per_fOhm_m2": 2.06, "percent_of_channels_reflected": 66.6, "program's_estimate_of_the_k_sum's_error_in_the_conductance_percent": 0.8}, "LAK": {"specific_resistance_fOhm_m2": 1.0, "conductance_per_fOhm_m2": 0.6677, "perfect_crystal's_ballistic_conductance_per_fOhm_m2": 2.02, "percent_of_channels_reflected": 66.9, "program's_estimate_of_the_k_sum's_error_in_the_conductance_percent": 0.7}, "PBEsol+SOC": {"specific_resistance_fOhm_m2": 1.01, "conductance_per_fOhm_m2": 0.6566, "perfect_crystal's_ballistic_conductance_per_fOhm_m2": 1.95, "percent_of_channels_reflected": 66.3, "program's_estimate_of_the_k_sum's_error_in_the_conductance_percent": 0.7}}, "clean_boundary's_specific_resistance_fOhm_m2": {"r²SCAN": 0.789, "PBEsol": 0.784, "LAK": 0.82, "PBEsol+SOC": 0.826}, "added_resistance_fOhm_m2": {"r²SCAN": 0.182, "PBEsol": 0.184, "LAK": 0.182, "PBEsol+SOC": 0.185}, "added_as_percent_of_the_clean": {"r²SCAN": 23, "PBEsol": 23, "LAK": 22, "PBEsol+SOC": 22}, "agreement": "All 4 methods with a value have it raise the resistance, by 22% to 23%.", "in_r²SCAN": {"guest's_neighbours_within_1.25_times_its_shortest_bonds_A": {"Ir": [2.59, 2.59, 2.69, 2.7, 2.71, 2.71, 2.73, 2.75, 2.75, 2.77, 2.77, 2.78]}, "widening_over_the_clean_boundary_A": -0.01, "grains'_slide_from_the_start_A": 0.07, "largest_change_in_a_distance_under_3.5_A_from_the_start_A": 0.08, "guest's_Bader_charge_e": 1.63}, "notes_on_the_results": {"doubts": ["In r²SCAN and PBEsol and LAK and PBEsol+SOC this cell or the clean one lacks the second, refined self-consistent run, so their difference is less sure.", "In the transmission's longer slab r²SCAN leaves a force of 0.11 eV/Å on a relaxed atom."]}}], "the_boundary": {"about": "In r²SCAN, for the clean boundary in the periodic bicrystal. A bond joins atoms within 3.28 Å. An atom is disturbed if its neighbours lie, as a root mean square, over a tenth of the shortest bond from their places in either grain.", "lattice_constants_A": [3.845, 3.845, 3.845], "energy_J_m2": 1.66, "excess_volume_A3_per_A2": 0.41, "repeat's_area_A2": 23.4, "the_boundary's_plane_is": "a glide plane", "disturbed_atoms_per_nm2": 34.2, "net_bonds_missing_per_nm2": 25.7, "shortest_distances_A": {"bicrystal": {"Ir–Ir": 2.5}, "bulk": {"Ir–Ir": 2.72}}}, "structure_at_4.28_guests_per_nm2": {"guest's_place_among_the_atoms_between_counted_from_0": 10, "repeat_in_the_plane_A": [[3.845, 0.0, 0.0], [0.0, 6.0794, 0.0]], "lower_crystal": {"fills_the_heights_below_A": 3.85, "vectors_A": [[-3.845, 0.0, 0.0], [0.0, -6.0794, 0.0], [1.9225, -1.8238, 0.6079]], "atoms_A": [["Ir", 0.961, 0.588, 7.194]]}, "atoms_between_A": [["Ir", 2.883, 3.627, 4.151], ["Ir", 0.961, 1.812, 4.771], ["Ir", 2.883, 6.061, 5.363], ["Ir", 0.961, 4.232, 5.976], ["Ir", 2.883, 2.398, 6.587], ["Ir", 0.961, 0.58, 7.184], ["Ir", 2.883, 4.815, 7.805], ["Ir", 0.961, 3.003, 8.418], ["Ir", 2.883, 1.215, 9.038], ["Ir", 0.961, 5.443, 9.576], ["Ti", 2.883, 3.624, 10.319], ["Ir", 0.961, 1.798, 10.875], ["Ir", 2.883, -0.012, 11.442], ["Ir", 0.961, 4.236, 11.95], ["Ir", 2.883, 2.407, 12.728], ["Ir", 0.961, 0.481, 13.182], ["Ir", 0.961, 3.603, 14.371], ["Ir", 2.883, 5.529, 14.873], ["Ir", 0.961, 1.262, 15.57], ["Ir", 2.883, 3.114, 16.084], ["Ir", 0.961, 4.909, 16.688], ["Ir", 2.883, 0.678, 17.305], ["Ir", 0.961, 2.49, 17.955], ["Ir", 2.883, 4.305, 18.534], ["Ir", 0.961, 0.057, 19.128], ["Ir", 2.883, 1.871, 19.747], ["Ir", 0.961, 3.708, 20.37], ["Ir", 2.883, 5.516, 20.956], ["Ir", 0.961, 1.271, 21.574], ["Ir", 2.883, 3.092, 22.179], ["Ir", 0.961, 4.92, 22.795], ["Ir", 2.883, 0.661, 23.391]], "upper_crystal": {"fills_the_heights_above_A": 23.701, "vectors_A": [[3.845, 0.0, 0.0], [0.0, 6.0794, 0.0], [-1.9225, 1.8238, 0.6079]], "atoms_A": [["Ir", 0.961, 3.704, 20.357]]}}, "run_times": ["r²SCAN relaxation between two leads, in our DFT code (56 atoms): 14 s on one H200.", "r²SCAN relaxation of a bicrystal and its third vector, in our DFT code (176 atoms): 31 s on one H100.", "r²SCAN relaxation of a bicrystal and its third vector, in our DFT code (176 atoms): 140 s on 32 vCPUs (AMD EPYC 9755).", "r²SCAN relaxation between two leads, in our DFT code, 2 runs (56 to 224 atoms): 18 to 50 s each on one H100.", "r²SCAN transmission in our DFT code, 2 runs (82 to 328 atoms): 89 to 719 s each on one H100.", "PBEsol transmission in our DFT code, 2 runs (82 to 328 atoms): 82 to 501 s each on one H100.", "LAK transmission in our DFT code, 2 runs (82 to 328 atoms): 95 to 773 s each on one H100.", "PBEsol+SOC transmission in our DFT code, 3 runs (82 to 328 atoms): 127 to 5,527 s each on one H100.", "r²SCAN transmission in our DFT code (82 atoms): 663 s on 32 vCPUs (AMD EPYC 9755).", "PBEsol transmission in our DFT code (82 atoms): 243 s on 32 vCPUs (AMD EPYC).", "LAK transmission in our DFT code (82 atoms): 2,037 s on 32 vCPUs (Intel Xeon).", "r²SCAN relaxation of a bicrystal and its third vector, in our DFT code, 2 runs (44 atoms): 36 to 55 s each on 16 vCPUs (AMD EPYC, Intel Xeon)."]}